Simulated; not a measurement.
{"series": "SiFI2*, on the clean faces of conductors", "what_changes": "the face", "about": "These values are gathered from the members' own records, and the series may have further members that aren't given here. A pair of members is compared in the methods that have both. The methods disagree on it if two put it in opposite orders, each by more than any stated margin, and it's otherwise too close to tell if one is within that margin. Signs are counted likewise. A percentage is null where the mean size is within the margin. Agreement between methods doesn't show that they're right.", "quantities": [{"quantity": "the energy of HF(g) + SiH4(g) + 2 HI(g) → SiFI2* + 3.5 H2(g), in eV", "methods_and_checks": ["Plane-wave PAW DFT. rev-vdW-DF2 made the structures and vibrations, from starts that learned potentials proposed, and r²SCAN+rVV10, optB88-vdW and RPBE are single points on those structures. optB88-vdW is close kin to rev-vdW-DF2, so their agreement shows little, and RPBE has no dispersion, so it binds large fragments too weakly. A star marks what is adsorbed. Each fragment is alone in its cell on a clean face, where a film that grows is crowded and rough. Energies are electronic, with no zero-point energy unless they say so. Against 9 binding energies of H, O and small molecules on Ru, Rh and Ir, derived from measurements, the mean absolute error was 0.33 eV (29% of the mean size) in rev-vdW-DF2, 0.49 (43%) in r²SCAN+rVV10, 0.33 (29%) in optB88-vdW and 0.29 (25%) in RPBE. In rev-vdW-DF2, all of them were too strong. RPBE's error is mostly that of NH₃ and two alkanes, which it binds too weakly or not at all. In rev-vdW-DF2, 7 differences between them of over 0.2 eV (0.61 on average) were 25% off, and 100% had the right sign. So rev-vdW-DF2 missed our pass mark (0.2 eV and 25%, with differences under 50% off and 85% right in sign). Trends between faces are barely tested. No measured case had a halogen, a precursor or a large ligand, or was on Mo or a compound."], "members": [{"member": "C49-TiSi₂(021)", "note": "In DFT 2 of its 6 starts didn't stay whole, and the lowest of those became SiFI* + I*, so this minimum may be a high and short-lived one, whose energy is no guide to how strongly the face binds it.", "rev-vdW-DF2": -3.5, "r²SCAN+rVV10": -3.69, "optB88-vdW": -3.65, "RPBE": -2.4}, {"member": "C54-TiSi₂(111)", "rev-vdW-DF2": -3.69, "r²SCAN+rVV10": -3.73, "optB88-vdW": -3.77, "RPBE": -2.51}, {"member": "C54-TiSi₂(131)", "rev-vdW-DF2": -5.14, "r²SCAN+rVV10": -5.19, "optB88-vdW": -5.2, "RPBE": -3.7}, {"member": "CoSi(100)", "note": "In DFT 1 of its 2 starts didn't stay whole, and the lowest of those became SiFI* + I*, so this minimum may be a high and short-lived one, whose energy is no guide to how strongly the face binds it.", "rev-vdW-DF2": -4.98, "r²SCAN+rVV10": -5.2, "optB88-vdW": -5.01, "RPBE": -3.54}, {"member": "CoSi₂(110)", "rev-vdW-DF2": -4.21, "r²SCAN+rVV10": -4.48, "optB88-vdW": -4.26, "RPBE": -2.89}, {"member": "CoSi₂(111)", "rev-vdW-DF2": -3.81, "r²SCAN+rVV10": -4.07, "optB88-vdW": -3.86, "RPBE": -2.62}, {"member": "CsCl-type RuSi(110)", "rev-vdW-DF2": -4.75, "r²SCAN+rVV10": -4.94, "optB88-vdW": -4.75, "RPBE": -3.27}, {"member": "HfSi(210)", "rev-vdW-DF2": -4.9, "r²SCAN+rVV10": -4.96, "optB88-vdW": -5.01, "RPBE": -3.52}, {"member": "IrSi(011)", "note": "In DFT 1 of its 5 starts didn't stay whole, and the lowest of those became SiFI* + I*, so this minimum may be a high and short-lived one, whose energy is no guide to how strongly the face binds it.", "rev-vdW-DF2": -4.46, "r²SCAN+rVV10": -4.81, "optB88-vdW": -4.51, "RPBE": -3.2}, {"member": "MnP-type RhSi(011)", "note": "In DFT 3 of its 6 starts didn't stay whole, and the lowest of those became SiFI* + I*, so this minimum may be a high and short-lived one, whose energy is no guide to how strongly the face binds it.", "rev-vdW-DF2": -4.23, "r²SCAN+rVV10": -4.41, "optB88-vdW": -4.31, "RPBE": -2.96}, {"member": "Mo₃Si(110)", "rev-vdW-DF2": -4.63, "r²SCAN+rVV10": -4.66, "optB88-vdW": -4.69, "RPBE": -3.27}, {"member": "Mo₅Si₃(110)", "rev-vdW-DF2": -4.09, "r²SCAN+rVV10": -4.05, "optB88-vdW": -4.12, "RPBE": -2.32}, {"member": "NbSi₂(10-12)", "note": "In DFT 1 of its 3 starts didn't stay whole, and the lowest of those became SiFI* + I*, so this minimum may be a high and short-lived one, whose energy is no guide to how strongly the face binds it.", "rev-vdW-DF2": -3.88, "r²SCAN+rVV10": -3.91, "optB88-vdW": -3.92, "RPBE": -2.6}, {"member": "NiSi(010)", "rev-vdW-DF2": -4.05, "r²SCAN+rVV10": -4.27, "optB88-vdW": -4.09, "RPBE": -2.63}, {"member": "NiSi(111)", "rev-vdW-DF2": -4.01, "r²SCAN+rVV10": -4.22, "optB88-vdW": -4.1, "RPBE": -2.76}, {"member": "NiSi₂(111)", "rev-vdW-DF2": -3.61, "r²SCAN+rVV10": -3.8, "optB88-vdW": -3.78, "RPBE": -2.54}, {"member": "PtSi(011)", "rev-vdW-DF2": -3.77, "r²SCAN+rVV10": -4.05, "optB88-vdW": -3.92, "RPBE": -2.85}, {"member": "TaSi₂(10-12)", "note": "In DFT 1 of its 5 starts didn't stay whole, and the lowest of those became SiFI* + I*, so this minimum may be a high and short-lived one, whose energy is no guide to how strongly the face binds it.", "rev-vdW-DF2": -3.84, "r²SCAN+rVV10": -3.9, "optB88-vdW": -3.89, "RPBE": -2.56}, {"member": "Ti₅Si₃(0001)", "note": "It has no spin in r²SCAN+rVV10, which would make the slab a stronger magnet. Its energy includes rev-vdW-DF2's change with spin less the clean slab's, of -0.01 eV. It had the program's warning on its electronic state: unconfirmed state.", "rev-vdW-DF2": -5.4, "r²SCAN+rVV10": -5.6, "optB88-vdW": -5.43, "RPBE": -3.92}, {"member": "ZrSi₂(021)", "rev-vdW-DF2": -3.82, "r²SCAN+rVV10": -3.99, "optB88-vdW": -3.91, "RPBE": -2.52}, {"member": "hexagonal MoSi₂(10-11)", "rev-vdW-DF2": -3.75, "r²SCAN+rVV10": -3.88, "optB88-vdW": -3.81, "RPBE": -2.41}, {"member": "tetragonal MoSi₂(110)", "rev-vdW-DF2": -5.24, "r²SCAN+rVV10": -5.24, "optB88-vdW": -5.25, "RPBE": -3.7}, {"member": "tetragonal MoSi₂(112)", "rev-vdW-DF2": -3.93, "r²SCAN+rVV10": -4.1, "optB88-vdW": -3.97, "RPBE": -2.69}, {"member": "tetragonal WSi₂(112)", "note": "It moves distant atoms of the slab by up to 0.47 Å, so its energy may include a change of the face itself. In DFT 1 of its 5 starts didn't stay whole, and the lowest of those became SiFI* + I*, so this minimum may be a high and short-lived one, whose energy is no guide to how strongly the face binds it.", "rev-vdW-DF2": -3.99, "r²SCAN+rVV10": -4.21, "optB88-vdW": -4.02, "RPBE": -2.74}, {"member": "δ-Ni₂Si(100)", "note": "In DFT 1 of its 5 starts didn't stay whole, and the lowest of those became SiFI* + I*, so this minimum may be a high and short-lived one, whose energy is no guide to how strongly the face binds it.", "rev-vdW-DF2": -5.09, "r²SCAN+rVV10": -5.42, "optB88-vdW": -5.06, "RPBE": -3.73}], "agreement": {"margin": 0.05, "all methods but RPBE": {"on_each_member's_sign": {"agree": 25, "disagree": 0}, "on_each_pair's_order": {"agree": 259, "disagree": 10, "too_close_to_tell": 31}}, "all methods": {"on_each_member's_sign": {"agree": 25, "disagree": 0}, "on_each_pair's_order": {"agree": 238, "disagree": 29, "too_close_to_tell": 33}}, "r²SCAN+rVV10 against rev-vdW-DF2": {"on_each_member's_sign": {"agree": 25, "disagree": 0}, "on_each_pair's_order": {"agree": 266, "disagree": 9, "too_close_to_tell": 25}, "mean_difference": -0.16, "mean_absolute_difference_as_percent_of_the_mean_size": 3.8, "mean_absolute_difference_in_changes_between_members_as_percent_of_their_mean_size": 18.5}, "optB88-vdW against rev-vdW-DF2": {"on_each_member's_sign": {"agree": 25, "disagree": 0}, "on_each_pair's_order": {"agree": 273, "disagree": 0, "too_close_to_tell": 27}, "mean_difference": -0.0608, "mean_absolute_difference_as_percent_of_the_mean_size": 1.5, "mean_absolute_difference_in_changes_between_members_as_percent_of_their_mean_size": 7.9}, "RPBE against rev-vdW-DF2": {"on_each_member's_sign": {"agree": 25, "disagree": 0}, "on_each_pair's_order": {"agree": 250, "disagree": 22, "too_close_to_tell": 28}, "mean_difference": 1.32, "mean_absolute_difference_as_percent_of_the_mean_size": 30.8, "mean_absolute_difference_in_changes_between_members_as_percent_of_their_mean_size": 28.4}}}]}